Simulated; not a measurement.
{"material": "amorphous SiO₂/largely crystalline HfO₂ with an oxide layer of 75% Ag and 25% Ti", "family": "dipole layers between amorphous silica and largely crystalline hafnia", "design": {"dopant": "Ag", "codopant": "Ti", "share": 25}, "added_cations_1e14_per_cm2": {"Ag": 5.44, "Ti": 1.81}, "method": "Learned potentials made this structure. NEP89 quenched the two films, and PET-MAD relaxed them, and then, with every mass set to 25 u, melted the middle of the stack at 5000 K, held it at 3200 K for 4.5 ps, cooled it to 1400 K in 9 ps and then to 100 K, and relaxed it. r²SCAN at 500 eV (PAW, Γ point, dipole correction) then relaxed it for up to 12 steps, towards 0.12 eV/Å. Atoms tagged 0 stayed where the potentials put them, and those tagged 2 moved as one body. The undoped stacks' and crystalline oxides' values were calculated beforehand in the DFT code, with the same PAW files. A threshold shift is the vacuum step of a blank, which is the same stack with a layer of HfO₂, less this stack's.", "check_against_measurements": "This method missed its check: for six elements, differences between mean shifts were 0.32 V off, where 0.25 was allowed and predicting no change gives 0.44. That supports a large change's direction, and not its size. The other quantities are unchecked. No measured shift was compared for Ag. Measured with Ti alone, in other stacks: about +0.25 V for 1 nm of its oxide (Maeng et al., Applied Physics Letters 96, 082905, 2010).", "limits": "There is no silicon channel, gate metal or fixed charge, and the layer was put at the interface by hand. The potentials have no explicit long-range electrostatics. PET-MAD's energies favour large dipoles more than r²SCAN's do, so it probably exaggerates differences between layers. The slab's free faces can set its gap. The melt's height is fixed by an assumed volume for each oxide, which the added thickness mostly repeats.", "note": "This is one small glass. Its step scatters from glass to glass by 0.6 to 1.2 V, depending on the layer, so only the mean of many is a prediction. A state's shares are as the DFT code divides it among the atoms, and another division would give other shares.", "zero_of_the_shifts": "The blank only adds HfO₂ to HfO₂, which should shift nothing, yet its vacuum step lies 0.26 ± 0.05 V from that of the stack with no layer, for an unknown cause. So the zero of these shifts is unsure by about that much, and those from the blank were mostly more negative than the measured ones.", "threshold_shift_of_all_cells_V": {"mean": -0.882, "standard_error": 0.079, "cells": 122, "mean_from_the_stack_with_no_layer": -0.603}, "r2SCAN": {"vacuum_step_hafnia_less_silica_eV": -0.956, "slab_gap_eV": 2.43, "highest_filled_state_shares": {"O": 0.38, "Si": 0.01, "Hf": 0.02, "Ag": 0.58, "Ti": 0.0}, "lowest_empty_state_shares": {"O": 0.19, "Si": 0.0, "Hf": 0.03, "Ag": 0.03, "Ti": 0.75}, "threshold_shift_V": -1.429, "largest_force_left_eV_per_angstrom": 0.05, "dopants": {"Ag": {"effective_coordination_number": 2.73, "oxygen_bond_angstrom": 2.272, "share_of_its_oxygens_on_Si": 0.33, "share_of_its_oxygens_on_Hf": 0.67}, "Ti": {"effective_coordination_number": 5.11, "oxygen_bond_angstrom": 1.931, "share_of_its_oxygens_on_Si": 0.2, "share_of_its_oxygens_on_Hf": 0.9}}, "Si_O_Si_bridges": 45, "oxygens_on_one_Si": 6, "O_O_bonds": 0}, "structure_from_the_learned_potentials": {"cell_angstrom": [10.5, 10.5, 29.0], "elements": "O Si Si Si O O O Si O O O Si Si O Si O Si Si Si O Si O O Si O O O Si Si O O O O O Si O O Si O O Si O O O O Si O O Si O O O O Si O Si O O O Si Si O O Si O O O O O O O O Hf O O Hf O O O O Hf O O Hf Hf O Hf O O O Hf O Hf O O O O O Hf O Hf O O O Hf O O Hf O O Hf Hf O O Hf O O O O Hf Hf O O O O Hf O Hf O O Hf O O O Hf O O O Hf O Hf O O Hf Ag O Ti Ag Ti O O Ag Ag Ag O O O O Ag", "tags": "111000111110010001101110010110011100010110000011001010110000011100100001212122111212211222111112212121112212111121222211221111222212112222221121111111111111111", "positions_angstrom": [[3.323, 2.964, 12.533], [4.06, 4.105, 11.675], [6.333, 7.453, 9.393], [1.159, 3.825, 6.199], [6.919, 7.622, 6.215], [6.469, 1.469, 6.436], [10.045, 4.163, 10.148], [8.812, 3.592, 11.068], [2.794, 2.051, 15.086], [7.693, 0.507, 11.369], [5.54, 8.657, 10.134], [8.874, 3.632, 6.524], [10.361, 4.846, 8.7], [0.907, 3.228, 13.759], [3.841, 4.795, 6.003], [1.033, 4.197, 7.786], [7.846, 0.888, 7.113], [7.14, 1.289, 10.053], [4.699, 10.046, 10.112], [4.77, 3.497, 5.604], [6.66, 5.399, 11.837], [10.103, 0.779, 10.527], [2.232, 8.842, 13.171], [8.081, 8.376, 7.098], [1.217, 0.791, 8.436], [8.172, 4.843, 11.908], [1.856, 8.238, 7.616], [2.924, 8.551, 14.666], [0.607, 10.395, 9.655], [8.982, 2.022, 6.818], [10.392, 9.069, 9.068], [5.691, 4.096, 11.792], [3.672, 5.551, 12.358], [6.082, 6.274, 13.127], [2.26, 1.358, 7.333], [3.602, 4.779, 7.602], [3.718, 9.927, 8.826], [9.209, 0.892, 11.893], [2.317, 4.683, 5.41], [7.654, 2.842, 10.165], [2.187, 2.323, 13.542], [7.567, 8.204, 8.658], [1.594, 2.268, 6.184], [10.159, 4.002, 5.573], [4.715, 6.122, 5.681], [6.066, 3.047, 6.487], [4.499, 4.814, 14.793], [5.555, 0.929, 9.995], [0.318, 7.854, 8.092], [0.245, 6.421, 8.866], [1.636, 9.777, 10.747], [8.157, 9.908, 6.557], [1.931, 0.868, 12.866], [4.162, 3.597, 8.544], [9.258, 2.499, 12.171], [4.518, 5.99, 13.708], [7.372, 3.883, 5.963], [3.384, 2.216, 8.145], [7.768, 0.681, 8.699], [3.17, 9.232, 7.45], [5.41, 7.195, 6.691], [3.817, 3.969, 10.079], [6.654, 6.377, 10.546], [2.458, 10.062, 12.097], [5.585, 6.609, 8.206], [2.811, 0.039, 6.557], [3.987, 10.136, 11.572], [9.612, 7.793, 6.971], [8.996, 4.578, 7.847], [4.389, 8.449, 6.759], [5.712, 3.369, 8.059], [3.955, 7.339, 14.363], [4.361, 0.046, 23.161], [1.791, 8.392, 15.775], [5.833, 0.047, 21.776], [3.296, 0.108, 19.472], [3.068, 8.804, 23.533], [8.353, 7.045, 21.582], [2.202, 3.455, 17.894], [7.306, 0.202, 18.014], [0.935, 5.2, 18.065], [8.357, 3.546, 21.583], [9.89, 5.255, 19.636], [4.361, 3.547, 23.164], [6.945, 5.299, 22.067], [4.533, 8.939, 19.735], [8.632, 7.864, 16.452], [5.828, 7.048, 21.774], [0.262, 1.796, 23.584], [0.262, 8.798, 23.586], [3.387, 3.834, 16.143], [10.225, 6.963, 17.625], [8.723, 3.495, 19.365], [4.829, 1.999, 16.454], [2.007, 5.19, 19.877], [3.108, 0.048, 21.575], [5.509, 8.795, 23.589], [9.793, 8.834, 19.323], [9.613, 3.546, 23.164], [2.22, 7.002, 18.071], [1.695, 5.301, 22.062], [2.119, 1.778, 19.992], [9.676, 1.687, 19.383], [4.597, 4.179, 17.715], [1.698, 1.799, 22.061], [0.577, 7.05, 21.771], [5.143, 7.188, 18.092], [6.948, 1.797, 22.069], [7.155, 3.542, 18.016], [7.226, 1.822, 19.978], [1.018, 8.645, 17.815], [8.843, 6.95, 19.506], [5.833, 3.548, 21.777], [7.331, 5.312, 19.991], [1.697, 8.799, 22.059], [0.582, 0.048, 21.77], [0.26, 5.298, 23.586], [5.506, 5.298, 23.59], [9.871, 9.43, 16.751], [3.376, 3.578, 19.519], [9.611, 7.047, 23.163], [8.359, 0.041, 21.583], [9.942, 3.8, 17.622], [4.781, 10.379, 17.754], [8.931, 7.161, 14.649], [6.084, 1.79, 18.153], [3.106, 3.549, 21.58], [9.616, 0.045, 23.163], [8.319, 5.299, 23.537], [8.322, 1.799, 23.538], [8.611, 0.031, 19.517], [3.066, 5.303, 23.533], [4.607, 5.356, 19.873], [1.82, 5.1, 16.093], [6.946, 8.797, 22.067], [3.101, 7.056, 21.577], [0.58, 3.549, 21.771], [3.069, 1.8, 23.532], [4.358, 7.049, 23.162], [5.51, 1.797, 23.589], [3.571, 7.137, 19.525], [2.282, 0.043, 17.542], [8.319, 8.796, 23.54], [6.074, 5.385, 18.419], [0.67, 1.612, 17.76], [7.206, 8.715, 19.763], [3.675, 0.578, 16.292], [0.3, 5.955, 14.803], [5.997, 8.924, 18.236], [3.881, 9.848, 15.005], [7.753, 6.565, 17.842], [7.353, 8.33, 13.462], [10.405, 3.273, 15.601], [10.422, 8.477, 13.615], [1.96, 8.954, 19.754], [9.539, 10.486, 13.145], [6.808, 8.643, 16.587], [4.57, 1.862, 19.436], [10.005, 0.518, 15.264]]}, "structure_after_r2SCAN": {"cell_angstrom": [10.5, 10.5, 29.0], "elements": "O Si Si Si O O O Si O O O Si Si O Si O Si Si Si O Si O O Si O O O Si Si O O O O O Si O O Si O O Si O O O O Si O O Si O O O O Si O Si O O O Si Si O O Si O O O O O O O O Hf O O Hf O O O O Hf O O Hf Hf O Hf O O O Hf O Hf O O O O O Hf O Hf O O O Hf O O Hf O O Hf Hf O O Hf O O O O Hf Hf O O O O Hf O Hf O O Hf O O O Hf O O O Hf O Hf O O Hf Ag O Ti Ag Ti O O Ag Ag Ag O O O O Ag", "tags": "111000111110010001101110010110011100010110000011001010110000011100100001212122111212211222111112212121112212111121222211221111222212112222221121111111111111111", "positions_angstrom": [[3.603, 2.966, 12.455], [4.271, 4.17, 11.636], [6.35, 7.451, 9.377], [1.159, 3.825, 6.199], [6.919, 7.622, 6.215], [6.469, 1.469, 6.436], [10.145, 4.104, 10.127], [8.922, 3.562, 11.072], [3.179, 2.118, 14.938], [7.678, 0.539, 11.371], [5.55, 8.653, 10.109], [8.874, 3.632, 6.524], [10.361, 4.846, 8.7], [1.177, 3.267, 13.56], [3.841, 4.795, 6.003], [1.033, 4.197, 7.786], [7.846, 0.888, 7.113], [7.175, 1.326, 10.042], [4.775, 10.078, 10.04], [4.77, 3.497, 5.604], [6.882, 5.466, 11.767], [10.1, 0.736, 10.548], [2.536, 8.836, 13.014], [8.081, 8.376, 7.098], [1.217, 0.791, 8.436], [8.368, 4.868, 11.871], [1.856, 8.238, 7.616], [3.313, 8.663, 14.479], [0.615, 10.393, 9.654], [8.982, 2.022, 6.818], [10.392, 9.069, 9.068], [5.894, 4.172, 11.723], [3.894, 5.619, 12.314], [6.366, 6.435, 12.982], [2.26, 1.358, 7.333], [3.602, 4.779, 7.602], [3.718, 9.927, 8.826], [9.199, 0.857, 11.908], [2.317, 4.683, 5.41], [7.748, 2.853, 10.156], [2.462, 2.352, 13.452], [7.567, 8.204, 8.658], [1.594, 2.268, 6.184], [10.159, 4.002, 5.573], [4.715, 6.122, 5.681], [6.066, 3.047, 6.487], [5.009, 4.876, 14.598], [5.597, 0.976, 9.894], [0.318, 7.854, 8.092], [0.245, 6.421, 8.866], [1.687, 9.806, 10.729], [8.157, 9.908, 6.557], [2.084, 0.885, 12.847], [4.162, 3.597, 8.544], [9.314, 2.464, 12.194], [4.855, 6.09, 13.58], [7.372, 3.883, 5.963], [3.384, 2.216, 8.145], [7.768, 0.681, 8.699], [3.17, 9.232, 7.45], [5.41, 7.195, 6.691], [3.907, 4.021, 10.069], [6.833, 6.366, 10.437], [2.601, 10.12, 12.01], [5.585, 6.609, 8.206], [2.811, 0.039, 6.557], [4.101, 10.272, 11.489], [9.612, 7.793, 6.971], [8.996, 4.578, 7.847], [4.389, 8.449, 6.759], [5.712, 3.369, 8.059], [4.286, 7.4, 14.286], [5.166, 0.16, 22.846], [2.217, 8.592, 15.615], [6.639, 0.161, 21.461], [4.04, 0.226, 19.171], [3.874, 8.917, 23.218], [9.159, 7.159, 21.266], [2.822, 3.565, 17.669], [7.937, 0.278, 17.723], [1.623, 5.346, 17.813], [9.162, 3.66, 21.268], [10.632, 5.372, 19.385], [5.167, 3.66, 22.848], [7.751, 5.413, 21.752], [5.314, 9.054, 19.403], [9.291, 7.961, 16.17], [6.634, 7.161, 21.458], [1.068, 1.91, 23.269], [1.067, 8.911, 23.271], [3.952, 3.864, 15.923], [10.886, 7.095, 17.387], [9.409, 3.606, 19.063], [5.386, 2.102, 16.145], [2.792, 5.341, 19.577], [3.913, 0.161, 21.26], [6.314, 8.909, 23.274], [10.568, 8.927, 19.179], [10.419, 3.66, 22.849], [2.89, 7.134, 17.789], [2.5, 5.415, 21.747], [2.886, 1.882, 19.681], [10.391, 1.789, 19.037], [5.244, 4.272, 17.432], [2.504, 1.912, 21.745], [1.383, 7.164, 21.456], [5.834, 7.285, 17.765], [7.754, 1.91, 21.754], [7.827, 3.644, 17.679], [7.965, 1.946, 19.634], [1.648, 8.779, 17.642], [9.564, 7.049, 19.202], [6.639, 3.661, 21.461], [8.075, 5.405, 19.658], [2.503, 8.913, 21.744], [1.388, 0.162, 21.455], [1.065, 5.412, 23.271], [6.312, 5.412, 23.274], [10.395, 9.6, 16.683], [4.102, 3.689, 19.216], [10.416, 7.161, 22.848], [9.165, 0.154, 21.268], [10.555, 3.993, 17.368], [5.445, 10.454, 17.385], [9.47, 7.213, 14.395], [6.776, 1.902, 17.806], [3.911, 3.663, 21.264], [10.421, 0.158, 22.847], [9.125, 5.413, 23.222], [9.128, 1.913, 23.223], [9.35, 0.121, 19.159], [3.871, 5.417, 23.218], [5.369, 5.471, 19.578], [2.392, 5.163, 15.825], [7.752, 8.911, 21.751], [3.907, 7.17, 21.262], [1.386, 3.663, 21.456], [3.875, 1.914, 23.217], [5.164, 7.162, 22.846], [6.315, 1.91, 23.274], [4.298, 7.238, 19.201], [2.948, 0.155, 17.311], [9.125, 8.91, 23.224], [6.772, 5.478, 18.101], [1.316, 1.718, 17.37], [7.966, 8.803, 19.422], [4.272, 0.642, 16.023], [0.871, 6.041, 14.548], [6.692, 9.026, 17.941], [4.316, 9.953, 14.66], [8.417, 6.69, 17.534], [7.55, 8.856, 13.83], [10.771, 3.419, 15.393], [10.798, 8.478, 13.225], [2.749, 9.055, 19.492], [9.476, 10.408, 13.154], [7.452, 8.746, 16.2], [5.313, 1.963, 19.112], [10.462, 0.64, 15.086]]}, "run_times": ["melt and quench of 2 cells with the learned potential PET-MAD, 64 runs (159 atoms): 2,038 to 5,096 s each on 4 vCPUs (AMD EPYC, Intel Xeon).", "r²SCAN relaxation, 122 runs (159 atoms): 91 to 1,051 s each on 16 vCPUs (AMD EPYC, Intel Xeon).", "HSE06 single point, 4 runs (159 atoms): 439 to 852 s each on 16 vCPUs (AMD EPYC, Intel Xeon)."]}